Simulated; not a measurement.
{"material": "amorphous Ge₂Y₂O₇ on Si", "family": "amorphous insulators on silicon, germanium and other cubic channels", "design": {"channel": "Si", "host": "Ge", "guest": "Y", "share": 0.5, "nitrogen": 0}, "what": "one cell of amorphous Ge₂Y₂O₇", "formula": "Y20Ge20O70", "method": "Quenched from the melt with the learned potential PET-MAD, which also gave the vibrations, and relaxed with its cell in r²SCAN (our DFT code). The gap with vibrations is from one snapshot, so its difference from the gap at rest is noisy. A gap is at Γ. It passes over one filled level for every 20 anions, and up to as many empty ones that are spread over fewer than ten atoms. The optical permittivity is from r²SCAN in VASP.", "check_against_measurements": {"summary": "This method failed its check, against internal photoemission from one group on 12 channels and photoemission from seven groups on silicon. Between channels, a change in the insulator's conduction edge over the channel's valence edge was 0.68 eV off (root mean square), where 0.5 was allowed and predicting no change gives 0.70. A change of insulator was 0.69 eV off for electrons, against 0.64, and 0.87 for holes, against 0.92. Without silica, both were about twice as far off as predicting no change. Against internal photoemission, the conduction edges of insulators other than silica lay 0.5 eV too low on silicon, on average, and 0.5 eV too high on germanium. Barriers for holes were 0.7 eV too high on average, and Al₂O₃'s and HfO₂'s on silicon 0.9 to 2.3 eV too high. Nine of the alloy channels weren't compared, SiGe among them. The channel's gap, which the barrier for electrons subtracts, is unchecked, as are the density, the permittivity and the bonds.", "properties": {}}, "caveats": ["By our own rule, a cell is partly crystallised if its cations' strongest Bragg peak is over half a perfect crystal's. Glassy ones have 0.15 to 0.4 of it, and some lie between.", "The hybrid's gaps of these glasses can miss those of real films by about 2 eV either way. Silica's is 9.9 eV against a measured 8.9 (Afanas'ev and Stesmans, 2000)."], "quench_ps": 13.8, "partly_crystallised": false, "density_g_cm3": 4.499, "optical_permittivity_zz": 3.198, "gap_ev": {"r2scan": 3.914, "hse06": 5.023, "dielectric_dependent_pbe0": 6.385, "dielectric_dependent_pbe0_with_vibrations": 6.149}, "cations": {"Ge": {"anions_around": 4.25, "median_bond_angstrom": 1.772}, "Y": {"anions_around": 6.6, "median_bond_angstrom": 2.317}}, "largest_force_left_ev_angstrom": 0.053, "structure_from_learned_potential": {"lattice_angstrom": [[11.728, 0.0, 0.0], [0.0, 11.728, 0.0], [0.0, 0.0, 11.728]], "sites_fractional": [["O", 0.8344, 0.4657, 0.811], ["Y", 0.4298, 0.0783, 0.247], ["O", 0.6152, 0.8779, 0.1837], ["O", 0.2553, 0.6039, 0.2195], ["O", 0.5142, 0.8067, 0.9337], ["Y", 0.6586, 0.6906, 0.9158], ["Y", 0.9636, 0.8209, 0.1337], ["Y", 0.6222, 0.0016, 0.0142], ["Y", 0.2076, 0.5611, 0.6378], ["O", 0.3794, 0.5473, 0.5648], ["Ge", 0.0569, 0.3559, 0.5339], ["O", 0.7085, 0.6588, 0.7485], ["O", 0.7598, 0.0633, 0.8849], ["O", 0.2101, 0.715, 0.7392], ["O", 0.9602, 0.9928, 0.1999], ["O", 0.4026, 0.7955, 0.5532], ["Ge", 0.9824, 0.4263, 0.801], ["O", 0.4059, 0.9575, 0.0833], ["O", 0.2837, 0.1857, 0.4978], ["O", 0.1165, 0.9677, 0.7697], ["Ge", 0.6828, 0.4042, 0.5639], ["Ge", 0.3075, 0.3193, 0.2217], ["Ge", 0.1964, 0.0808, 0.4456], ["O", 0.4173, 0.6877, 0.3569], ["O", 0.8335, 0.7563, 0.257], ["O", 0.2613, 0.7308, 0.0055], ["O", 0.8573, 0.725, 0.5537], ["Ge", 0.689, 0.4243, 0.8318], ["O", 0.6158, 0.6822, 0.2662], ["O", 0.9593, 0.2108, 0.1443], ["Y", 0.1251, 0.1187, 0.1947], ["Ge", 0.7697, 0.0424, 0.7395], ["O", 0.5962, 0.6285, 0.504], ["O", 0.6041, 0.5069, 0.9218], ["O", 0.0647, 0.1179, 0.3847], ["Y", 0.8408, 0.2316, 0.9818], ["O", 0.2485, 0.1676, 0.8012], ["Ge", 0.8083, 0.8701, 0.5549], ["O", 0.2997, 0.1821, 0.1402], ["O", 0.0573, 0.533, 0.3025], ["Ge", 0.7376, 0.4856, 0.1613], ["O", 0.8054, 0.1697, 0.323], ["O", 0.2817, 0.3891, 0.6876], ["O", 0.3217, 0.4531, 0.3404], ["Y", 0.3441, 0.1118, 0.9712], ["Ge", 0.5065, 0.0998, 0.7268], ["Ge", 0.8294, 0.6272, 0.6724], ["Ge", 0.7179, 0.7596, 0.1636], ["O", 0.6244, 0.4036, 0.7007], ["O", 0.7987, 0.4967, 0.2967], ["O", 0.0942, 0.4955, 0.8639], ["Y", 0.0647, 0.1474, 0.7562], ["O", 0.2046, 0.9465, 0.52], ["Ge", 0.506, 0.7924, 0.2584], ["Y", 0.5363, 0.9547, 0.5031], ["O", 0.744, 0.2777, 0.5147], ["O", 0.8315, 0.3923, 0.0936], ["O", 0.1493, 0.0659, 0.0012], ["O", 0.023, 0.444, 0.6533], ["O", 0.7223, 0.6178, 0.0873], ["O", 0.7904, 0.5167, 0.5647], ["O", 0.0648, 0.2201, 0.5926], ["O", 0.9532, 0.6456, 0.7492], ["Y", 0.7501, 0.6489, 0.4103], ["Ge", 0.8641, 0.105, 0.2045], ["O", 0.781, 0.8971, 0.7021], ["O", 0.4415, 0.901, 0.3381], ["O", 0.8906, 0.9701, 0.4921], ["O", 0.0442, 0.851, 0.961], ["O", 0.3961, 0.2956, 0.9071], ["Y", 0.259, 0.8254, 0.3795], ["O", 0.5281, 0.1533, 0.0921], ["Ge", 0.3862, 0.8257, 0.0104], ["Y", 0.2785, 0.8817, 0.686], ["O", 0.8839, 0.1196, 0.6875], ["O", 0.5632, 0.3932, 0.4704], ["Y", 0.9706, 0.3858, 0.2507], ["O", 0.4282, 0.9964, 0.6553], ["O", 0.5072, 0.0723, 0.8712], ["O", 0.4211, 0.2651, 0.3115], ["O", 0.6408, 0.076, 0.66], ["Y", 0.5292, 0.3287, 0.0274], ["O", 0.1455, 0.8131, 0.2166], ["O", 0.6825, 0.8482, 0.4763], ["Ge", 0.4547, 0.6606, 0.5069], ["O", 0.1984, 0.6572, 0.4551], ["Y", 0.0834, 0.6799, 0.8747], ["O", 0.4334, 0.7324, 0.1391], ["O", 0.2973, 0.9146, 0.8932], ["O", 0.1574, 0.3116, 0.2395], ["O", 0.7664, 0.8212, 0.0314], ["O", 0.4529, 0.234, 0.6824], ["Y", 0.4436, 0.5484, 0.2228], ["Ge", 0.1469, 0.9453, 0.9148], ["Y", 0.6319, 0.2574, 0.3547], ["Ge", 0.1923, 0.5406, 0.3577], ["O", 0.6836, 0.2968, 0.9102], ["Ge", 0.1807, 0.6937, 0.1307], ["O", 0.557, 0.0977, 0.3898], ["O", 0.3774, 0.4077, 0.1211], ["O", 0.7604, 0.1011, 0.0996], ["O", 0.9762, 0.2843, 0.8543], ["O", 0.6025, 0.422, 0.185], ["Y", 0.372, 0.3499, 0.5034], ["Ge", 0.3375, 0.284, 0.7717], ["O", 0.9574, 0.3369, 0.4287], ["O", 0.1771, 0.4314, 0.4883], ["Y", 0.9013, 0.1538, 0.4922], ["O", 0.0512, 0.6544, 0.0704], ["O", 0.2538, 0.0235, 0.3129]]}, "structure_after_r2scan": {"lattice_angstrom": [[11.626, 0.064, -0.022], [0.064, 11.728, 0.096], [-0.022, 0.096, 11.778]], "sites_fractional": [["O", 0.8352, 0.4641, 0.814], ["Y", 0.4319, 0.077, 0.245], ["O", 0.6118, 0.8774, 0.1823], ["O", 0.2524, 0.6014, 0.2193], ["O", 0.51, 0.8037, 0.9332], ["Y", 0.6562, 0.6914, 0.9128], ["Y", 0.9607, 0.8238, 0.1313], ["Y", 0.6274, 0.0019, 0.0139], ["Y", 0.2057, 0.5616, 0.6394], ["O", 0.3786, 0.547, 0.5657], ["Ge", 0.0556, 0.357, 0.534], ["O", 0.7086, 0.6595, 0.7469], ["O", 0.7663, 0.0617, 0.8863], ["O", 0.2095, 0.7151, 0.7387], ["O", 0.9611, 0.9931, 0.2009], ["O", 0.3995, 0.7944, 0.5517], ["Ge", 0.9853, 0.4281, 0.8022], ["O", 0.4008, 0.9565, 0.0839], ["O", 0.286, 0.1852, 0.4945], ["O", 0.1158, 0.9701, 0.7682], ["Ge", 0.6833, 0.4036, 0.5648], ["Ge", 0.3075, 0.3195, 0.2197], ["Ge", 0.1966, 0.0826, 0.4438], ["O", 0.4143, 0.6873, 0.3565], ["O", 0.8325, 0.757, 0.2546], ["O", 0.259, 0.7291, 0.0055], ["O", 0.8596, 0.7238, 0.5533], ["Ge", 0.6887, 0.4239, 0.8333], ["O", 0.615, 0.6819, 0.2666], ["O", 0.9589, 0.2123, 0.1477], ["Y", 0.1256, 0.1189, 0.1927], ["Ge", 0.7753, 0.0405, 0.7418], ["O", 0.597, 0.6305, 0.5031], ["O", 0.6038, 0.5076, 0.9214], ["O", 0.0636, 0.1209, 0.3826], ["Y", 0.8444, 0.2335, 0.9831], ["O", 0.2527, 0.1655, 0.8004], ["Ge", 0.8127, 0.8702, 0.5569], ["O", 0.2995, 0.1837, 0.1382], ["O", 0.054, 0.5341, 0.3054], ["Ge", 0.7366, 0.4865, 0.1614], ["O", 0.8034, 0.1689, 0.3247], ["O", 0.2819, 0.3869, 0.686], ["O", 0.3218, 0.4522, 0.3418], ["Y", 0.3449, 0.1106, 0.9713], ["Ge", 0.5089, 0.0951, 0.7273], ["Ge", 0.8291, 0.6252, 0.671], ["Ge", 0.715, 0.7589, 0.1618], ["O", 0.6265, 0.4024, 0.7018], ["O", 0.7974, 0.4987, 0.2961], ["O", 0.0996, 0.4968, 0.8617], ["Y", 0.0671, 0.1505, 0.7557], ["O", 0.205, 0.9483, 0.5196], ["Ge", 0.5032, 0.7914, 0.2581], ["Y", 0.5337, 0.9515, 0.5025], ["O", 0.7443, 0.2768, 0.5159], ["O", 0.8318, 0.3945, 0.0935], ["O", 0.1455, 0.0675, 0.9987], ["O", 0.0229, 0.4416, 0.6544], ["O", 0.719, 0.6192, 0.0865], ["O", 0.7912, 0.5154, 0.5652], ["O", 0.0681, 0.2196, 0.5905], ["O", 0.955, 0.6408, 0.7474], ["Y", 0.7522, 0.6506, 0.4088], ["Ge", 0.864, 0.1062, 0.2075], ["O", 0.7903, 0.8958, 0.7042], ["O", 0.4409, 0.9001, 0.3381], ["O", 0.8972, 0.9691, 0.4943], ["O", 0.0401, 0.8532, 0.9583], ["O", 0.3967, 0.296, 0.9068], ["Y", 0.2557, 0.826, 0.3806], ["O", 0.5274, 0.1508, 0.0898], ["Ge", 0.383, 0.8255, 0.011], ["Y", 0.2771, 0.8816, 0.6864], ["O", 0.8863, 0.1216, 0.6881], ["O", 0.5619, 0.3933, 0.4719], ["Y", 0.9712, 0.3874, 0.2514], ["O", 0.4307, 0.992, 0.6575], ["O", 0.5088, 0.0687, 0.8717], ["O", 0.4243, 0.2644, 0.3071], ["O", 0.6448, 0.0732, 0.6627], ["Y", 0.5279, 0.3287, 0.0294], ["O", 0.1455, 0.8137, 0.2142], ["O", 0.6857, 0.8516, 0.4783], ["Ge", 0.453, 0.6599, 0.5062], ["O", 0.1959, 0.6578, 0.4544], ["Y", 0.0833, 0.6811, 0.8745], ["O", 0.4294, 0.7332, 0.1402], ["O", 0.2951, 0.9138, 0.8944], ["O", 0.1574, 0.3123, 0.2392], ["O", 0.7637, 0.8238, 0.0302], ["O", 0.4557, 0.2308, 0.6827], ["Y", 0.442, 0.5477, 0.2235], ["Ge", 0.1439, 0.947, 0.9138], ["Y", 0.6292, 0.2576, 0.3568], ["Ge", 0.1911, 0.5413, 0.359], ["O", 0.6837, 0.2962, 0.9132], ["Ge", 0.1783, 0.6936, 0.1303], ["O", 0.5566, 0.0961, 0.3903], ["O", 0.3755, 0.4104, 0.1198], ["O", 0.7614, 0.1039, 0.1005], ["O", 0.9816, 0.2858, 0.8568], ["O", 0.6018, 0.4218, 0.1852], ["Y", 0.3708, 0.3503, 0.5045], ["Ge", 0.341, 0.2827, 0.7712], ["O", 0.9556, 0.3389, 0.4293], ["O", 0.1759, 0.4332, 0.4897], ["Y", 0.902, 0.1536, 0.4931], ["O", 0.0475, 0.6562, 0.0696], ["O", 0.2539, 0.0251, 0.3124]]}, "run_times": ["r²SCAN and HSE06 on the channel's crystal in our DFT code (8 atoms): 26 s on 16 vCPUs (Intel Xeon).", "melt, quench and vibrations of the glass with PET-MAD, 6 runs (110 atoms): 1,279 to 2,156 s each on 4 vCPUs (AMD EPYC, Intel Xeon).", "r²SCAN relaxation of the glass in our DFT code, 6 runs (110 atoms): 194 to 451 s each on 16 vCPUs (AMD EPYC, Intel Xeon).", "levels of the glass in our DFT code, once with HSE06 and twice with dielectric-dependent PBE0, 6 runs (110 atoms): 304 to 824 s each on 16 vCPUs (AMD EPYC, Intel Xeon).", "melt and quench of the insulator on the channel with PET-MAD, 10 runs (225 atoms): 1,049 to 1,300 s each on 16 vCPUs (AMD EPYC).", "r²SCAN relaxation of the stack in our DFT code, 10 runs (225 atoms): 110 to 532 s each on 16 vCPUs (AMD EPYC, Intel Xeon)."]}